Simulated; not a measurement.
{"formula": "La8Y3", "space_group": "C2/m", "property": "a calculation that gave no result", "of": {"calculation": "a calculation of field gradients", "settings": {"element": "La", "spin_orbit": false}}, "method": {"name": "a calculation of field gradients, for the crystal as relaxed in r²SCAN", "program": "dft"}, "notes": ["The remaining notes are on the crystal's structure and ground state.", "r²SCAN can give a metal moments that are too large, or that the real one lacks, and can choose the wrong order."], "structure": {"cell": {"a": 11.775, "b": 5.381, "c": 13.276, "beta": 104.32}, "sites": [["La", "4i", 0.1781, 0, 0.2748], ["La", "4i", 0.2776, 0, 0.9082], ["La", "4i", 0.3633, 0, 0.5447], ["La", "4i", 0.4514, 0, 0.1852], ["Y", "2a", 0, 0, 0], ["Y", "4i", 0.0907, 0, 0.6323]], "relaxed_in": "r²SCAN", "starting_structure": "a calculated one from the Alexandria database"}, "notes_on_the_results": {"notes": ["The electrons settled in another state when they were calculated again."]}, "run_times": {"this_calculation": ["r²SCAN single point with electric field gradients, 3 runs (22 atoms, spin-polarised): from 4.5 min (120 k-points) to 11 min (240 k-points) on 16 vCPUs (AMD EPYC), summing to 20 min."], "relaxation_and_ground_state": ["The learned potential PET-MAD, first guess at the structure, which DFT may not use (11 atoms): 12 s on 4 vCPUs (AMD EPYC).", "r²SCAN single point, 3 runs (11 atoms): from 22 s (98 k-points, light settings) to 82 s (24 k-points, spin-polarised) on 4 vCPUs (AMD EPYC), summing to 2.7 min.", "r²SCAN single point, 29 runs (spin-polarised, light settings): from 22 s (11 atoms, 108 k-points) to 7.8 min (44 atoms, 32 k-points) on 16 vCPUs, summing to 48 min.", "r²SCAN relaxation, 7 runs: from 30 s (11 atoms, 120 k-points, 7 steps) to 4.8 min (22 atoms, 120 k-points, spin-polarised, 4 steps) on 16 vCPUs (AMD EPYC), summing to 16 min.", "r²SCAN single point with band energies (22 atoms, 120 k-points, bands at 113 k-points, spin-polarised): 3.0 min on 16 vCPUs (AMD EPYC).", "Together these used 18 vCPU-hours."]}}